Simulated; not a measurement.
{"formula": "BaAg2MnS4", "space_group": "I222", "property": "magnetic ground state among collinear orders", "method": {"name": "r²SCAN", "program": "dft", "known_error": "On metals of V to Ni other than oxides and halides in our tests, it told rightly whether a magnet has a net moment or is an antiferromagnet in 82 of 96, made strong magnets' net moments 14% too large on average, and gave moments to 13 of 22 that have no magnetic order. Its competing phases and elements may have used any of our builds. Put on one zero, their energies agreed within 0.13 meV per atom in nine of ten, but about one magnetic run in fifty ended in another state."}, "notes": ["The moments are spins alone, and a site's is that within a sphere whose radius is about 0.4 of its atom's shortest bond.", "The polarisation is averaged over about 0.1 eV.", "Moments that are too large can reverse the polarisation's sign, as they do in iron.", "In our tests r²SCAN made most magnetic metals' net moments too large, a few by over half. A weak moment can be several times too large, and even a large one may not be real.", "Without a U, r²SCAN can turn an insulating sulfide or selenide with moments into a metal, as r²SCAN did GaV₄S₈ in our tests, though most such metals had no gap in HSE06 either."], "caution": "Some of these results are doubtful; see the notes after them.", "structure": {"cell": {"a": 6.328, "b": 7.123, "c": 8.128}, "sites": [["Ag", "4i", 0, 0, 0.3065], ["Ba", "2b", 0.5, 0, 0], ["Mn", "2d", 0, 0.5, 0], ["S", "8k", 0.1797, 0.302, 0.166]], "relaxed_in": "r²SCAN", "starting_structure": "a calculated one from the Alexandria database"}, "values": {"magnetic_order": "ferromagnetic", "kind_of_order_is_decided_in_this_method": true, "net_moment_μB_per_formula_unit": 3.2, "magnetisation_T": 0.2, "site_moments_μB": {"Ag": -0.07, "Mn": 3.33, "S": -0.08}, "spin_polarisation_at_fermi_level_percent": 75, "list_of_orders": [{"order": "parallel spins", "energy_meV_per_magnetic_atom": 0}, {"order": "spins opposed in 1/4 of the Mn–Mn pairs at 6.26 Å, half at 6.33 Å and none at 7.12 Å", "energy_meV_per_magnetic_atom": 22}, {"order": "spins opposed in all of the Mn–Mn pairs at 6.26 Å, none at 6.33 Å and none at 7.12 Å", "energy_meV_per_magnetic_atom": 35}, {"order": "spins opposed in half of the Mn–Mn pairs at 6.26 Å, all at 6.33 Å and none at 7.12 Å", "energy_meV_per_magnetic_atom": 37}]}, "ground_state": {"method": "r²SCAN", "program": "dft", "energy_above_hull_meV_per_atom": 70}, "notes_on_the_results": {"notes": ["By their coarse meshes of k-points, the list's energies can be several meV off.", "This is the lowest state found from six collinear starts. The list's distances and energies, per Mn, are from rougher runs with fewer k-points, on the structure relaxed from parallel spins. With the two compared states relaxed and with the full k-points, the best other state of short period (spins opposed in all of the pairs at 6.26 Å, none at 6.33 Å and none at 7.12 Å) lies 28 meV per Mn higher. An order that turns over less often, as with two layers up and two down, or unevenly, as with one spin in four, lies closer to parallel spins, at +21 meV per Mn with the full k-points, but isn't counted as the best other state. The list leaves out further states, from +39 up."]}}